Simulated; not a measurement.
{"formula": "In4S3", "space_group": "Pnnm", "property": "large polarons", "method": {"name": "r²SCAN+rVV10, by Fröhlich's model and Feynman's solution of it, from the band masses, the Born charges and the vibrations at Γ, with the response to a field in r²SCAN", "program": "dft", "known_error": "In our tests on six simple semiconductors and halides, the electrons' coupling lay within 20% of the value that follows from measurements in five (listed by Devreese, arXiv:cond-mat/0004497) and was half of it in CuCl (whose measured phonon we took from memory), and holes, edges of d or f bands and compounds of Pb, Bi or Po weren't tested."}, "notes": ["Spin–orbit coupling is left out. Where an edge is made of the levels of In, other than s levels, it can change that carrier's mass severalfold, and the other values change with the mass.", "Masses are in electron masses, at the polar phonons' energy from each band edge, and α is the Fröhlich coupling. The model leaves out short-range forces, which can trap a carrier whatever its α.", "Here k is in the reciprocal vectors of the cell that is given."], "caution": "Some of these results are doubtful; see the notes after them.", "values": {"electron_frohlich_coupling": 0.606, "electron_polaron_binding_meV": 14, "electron_polaron_mass_m_e": 0.22, "hole_frohlich_coupling": 1.02, "hole_polaron_binding_meV": 23, "hole_polaron_mass_m_e": 0.43, "mean_longitudinal_polar_phonon_meV": 22}, "structure": {"cell": {"a": 12.132, "b": 14.986, "c": 3.9}, "sites": [["In", "4g", 0.0274, 0.1889, 0], ["In", "4g", 0.106, 0.4242, 0], ["In", "4g", 0.1412, 0.0288, 0], ["In", "4g", 0.1618, 0.7062, 0], ["S", "4g", 0.3394, 0.095, 0], ["S", "4g", 0.3368, 0.4242, 0], ["S", "4g", 0.3573, 0.766, 0]], "relaxed_in": "r²SCAN+rVV10", "starting_structure": "a guess, made by putting other elements into another crystal's structure, and relaxing or resizing it with learned potentials"}, "ground_state": {"method": "r²SCAN+rVV10", "program": "dft", "energy_above_hull_meV_per_atom": 21, "magnetic_order": "none"}, "notes_on_the_results": {"notes": ["ε∞ is 10.47 and ε₀ is 24.9, and 1/ε∞ − 1/ε₀, as a mean over directions, is 0.0556. The longitudinal polar modes that screen most lie between 6 and 37 meV. One mean stands for them only roughly.", "Electrons, at a point near k = (0, 0.11, 0): the conductivity mass is 0.20, and α uses ⟨√m⟩² = 0.17. Summed over the polar modes, α is 0.61, and with a mean phonon of 22 meV the length √(ħ/2mω) is 31.4 Å. The polaron is bound by 13.7 meV, and its mass is 0.22.", "Holes, at Γ: the conductivity mass is 0.34, and α uses ⟨√m⟩² = 0.47. Summed over the polar modes, α is 1.02, and with a mean phonon of 23 meV the length √(ħ/2mω) is 19.1 Å. The polaron is bound by 23.2 meV, and its mass is 0.43. With the band's anisotropy, the coupling adds to the polaron's mass, to first order, as α = 1.35 would in a round band. By direction and band, the masses run from about 0.17 to 2.5 or more, so one mass stands for them only roughly. Another valley at a point near k = (0, 0, 0.44), 0.14 eV further from the gap, is left out.", "Each band within 0.12 eV of an edge is calculated out to 0.4 Å⁻¹ from it, and interpolated smoothly between the calculated directions. The conductivity mass is from the carriers' mean squared speed in those bands, by Boltzmann's weights. Their kT is set to two fifths of the phonons' energy, so that a parabolic band's current would be carried at that energy.", "For the coupling and the range of masses, a band is taken as a parabola in each direction, which understates α and the polaron's mass where it flattens further out. Where it doesn't reach the phonons' energy, the parabola is fitted where it comes nearest to that, and is rough. In the coupling, a split-off band counts by its Boltzmann factor at 300 K, or is left out if it's over 0.04 eV away and flat in some direction. A polaron's mass is the conductivity mass times the factor that Feynman's whole solution gives for the ellipsoid that best fits its band.", "With so narrow a calculated gap, ε∞ and a light band's mass can be far off, and the polarons' values with them.", "The remaining notes are on the crystal's structure and ground state.", "At its size, the gap in r²SCAN+rVV10 is typically 20 to 40% too narrow, by our tests, and can be under half the real one."]}, "run_times": {"this_property": ["r²SCAN+rVV10 finite-difference Γ-point phonons with their ground state (28 atoms, 56 k-points): 6.8 min on 16 vCPUs (AMD EPYC).", "r²SCAN DFPT permittivity and Born charges with their ground state (28 atoms, 56 k-points, 260-point k-mesh for the density and further k-points of its own for the field's response): 6.4 min on 16 vCPUs (AMD EPYC).", "r²SCAN+rVV10 single point with band energies, 7 runs (28 atoms, 40 k-points): from 9 s (bands at 1 k-point) to 41 s (bands at 99 k-points) on 16 vCPUs (AMD EPYC), summing to 2.4 min.", "Together these used 4.1 vCPU-hours."]}}